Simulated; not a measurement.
{"what": "the C 1s XPS line at a defect", "defect": "a vacancy of Si", "place": "3.8 Å into the 4H-SiC from interface 2, the C face, (000-1), of 4H-SiC under SiO₂", "stack": "SiO₂ on the polar faces of 4H-SiC", "series": ["XPS lines: the Si vacancy in a stack of SiO₂ on the polar faces of 4H-SiC, by its depth at interface 2, the C face, (000-1), of 4H-SiC under SiO₂"], "model": "The clean cell has 282 atoms and is 11.1 × 11.1 Å in the plane. It repeats 15 Å of 4H-SiC and 11 Å of amorphous SiO₂, with no vacuum. In the plane the 4H-SiC has r²SCAN's lattice constant (a = 3.078 Å). The film is one small, fully bonded network of about 2.2 g/cm³, which stands in for the glass. Interface 1 has 11 Si–O bonds to the film, with one C adatom on three Si. Interface 2 has eight C–Si and three C–O bonds to the film. The cell is one of 48 networks that were annealed by switching bonds under a model of springs, with eight H atoms on chosen sorts of site. The learned potential PET-MAD relaxed the lowest, and r²SCAN chose among eight for a low energy, a clean gap, a small field in the channel and a usual density. The cell was aged until 47 anneals and pushes with PET-MAD proposed nothing that r²SCAN put 0.01 eV lower. r²SCAN then relaxed its atoms and its period. A real interface has many local structures, and this is only one.", "method": "XPS binding energies by ΔSCF in VASP 6.6.1, with plane waves to 420 eV and PAW potentials, in the screened hybrid HSE06, the meta-GGA r²SCAN and the GGA PBEsol, each self-consistent. A binding energy is the total energy with one core electron taken from one atom, less the ground state's, with the atoms held. The valence electrons relax about the hole. The hole is spherical and has no spin, and the other core electrons are frozen, so there are no multiplets, spin–orbit splittings, satellites or widths. The structures were relaxed beforehand in our DFT code's HSE06. The runs have the one k-point (¼, ¼, ¼). The electron leaves the cell, and the hole's periodic images are removed by this study's own solution of Komsa and Pasquarello's model, with the layers' calculated optical permittivities. That leaves a lone hole at its nearest interface, with the thick layer on each side going on for ever, and with any layer of under 8.5 Å between them as it is. No layer has free carriers. The defect has the lowest form that a search found near its site, from starts that were built by rule or proposed by learned potentials. It's named as it was built, and its bonds show what it became. Only a few of the added and near atoms have a hole. Most near ones were picked for a bond to an added atom or for the largest change of their potential in our DFT code, so they aren't typical. Each charge has the spin that a search for lower electronic states found in our DFT code, and keeps it with the hole. Of the charges that stayed at the defect, those given are up to three that HSE06 has lowest as the Fermi level crosses the gap of 4H-SiC, with the one at its top, and the neutral one of a bare O vacancy. None under −4 was tried, and those over +4 only for some impurities and added protons. The defect's own images are removed by that model too, with static permittivities, and its cell is lined up with the clean stack at the far atoms. The PAW files are C, H, O and Si_GW. VASP's warning from BRMIX comes once, as a charged cell's run starts from neutral atoms' densities, and is harmless there. Where mixing didn't settle, a run went on by direct minimisation, and any error from FEXCP is that first try's.", "known_errors": "Against measurements, this study's HSE06 values (r²SCAN's at metals) were off on average by 0.32 eV (28.4%) in 55 shifts of atoms at interfaces or defects (with the right sign in 50 of the 51 of 0.3 eV or more), 0.33 eV (12.1%) in 16 shifts between layers (with the right sign in 16 of the 16 of 0.3 eV or more) and 0.42 eV (42% of a typical shift of 1 eV) in 38 lines counted from another element's or from a metal's Fermi level. Our marks are 25% with nine right signs in ten for each of the first two groups, and 0.5 eV for the third. By those, the first misses. Without GeO₂'s values, whose miss led us to change Ge's PAW file, the first group was 0.29 eV (26.6%) off, and the first misses. 49 more measured values have no calculated one. A measured peak's assignment to a bonding is itself often inferred, and some were measured on another shell, as Ga's and Ge's 3d. As a test of the frozen core, HSE06's shifts between gas molecules were set against all-electron ΔSCF in PySCF: C 1s was, on average over 6 shifts, 0.09 eV (2%) off, mostly too large. In r²SCAN, a cell of twice the area moved six shifts in three clean stacks by up to 0.04 eV (4% of a shift of 1 eV), and a 4 × 4 mesh of k-points by up to 0.01. A shift between two layers includes this model's interface dipole. Its error can only be judged from the band offsets, which have the functional's own error too. In our DFT code's HSE06 its barrier for holes from 4H-SiC into amorphous SiO₂, at its (0001) face, is 0.64 eV (23%) under the median of 4 laboratories' measurements, which span 1.1 eV. Over this study's defects the size checks average 0.02, 0.03 and 0.07 eV at charges 0, ±1 and ±2 (about 9, 3 and 6% of the initial-state changes), though far-reaching forms have none. At ±3 and ±4, where few have one, the correction for the defect's images averages 0.4 eV (25%). No higher charge has one, so those are the least sure. ", "notes": ["With the defect in charge +2, a neighbouring C has moved into the vacant site; C68 lies 2.4 Å from its own site in the clean stack; C68 has moved onto the site of Si53.", "With the defect in charge +1, a neighbouring C has moved into the vacant site; C68 lies 2.4 Å from its own site in the clean stack; C68 has moved onto the site of Si53.", "An unpaired electron splits the lines of the atoms that it lies on, and the values are of the mean.", "No value is given where it wasn't run, as r²SCAN's hole had drawn electrons into an empty level. That is so in HSE06 for C68 in charge +2 and C68 in charge +1.", "No value is given where the hole pulls an empty level under the filled ones, and draws electrons into it, which sudden photoemission need not do. That is so in r²SCAN and PBEsol for C68 in charge +2 and C68 in charge +1.", "No value is given where the hole moves an electron from one of the defect's orbitals to another, which sudden photoemission need not do. That is so in HSE06, r²SCAN and PBEsol for C41 in charge −2."], "conventions": "A shift is positive where the binding energy is higher, and counts from a layer's mean line in the clean stack: C 1s from that of the 4H-SiC. A mean line is that of the layer's regular inner atoms, with their mean initial state and the mean screening of up to three of them. A shift's initial-state part is that of the core's Kohn–Sham level in the ground state, and its final-state part is the rest, which comes from how the hole is screened. Each binding energy is calculated as a difference from the same line in a gas, and put on an absolute scale by the measured C 1s at 290.91 eV in CH₄ (as given in Huang, J. Chem. Theory Comput., 20, 7990, 2024). A shift uses no measured value. The valence edge of 4H-SiC is its bulk's, at the layer's middle in the clean stack, in each functional's own bands, and a crystal's includes spin–orbit coupling. Its distance from this cell's last filled level is our DFT code's, with r²SCAN's for PBEsol. A measurement from the Fermi level is higher by that level's height over the edge. An IAO charge is an atom's charge in our DFT code's intrinsic atomic orbitals, in HSE06, without the hole. Atoms keep their numbers in the clean stack. A depth counts from the plane that divides two layers, which an interface's own atoms can lie on either side of. Interface 1 is the Si face, (0001), of 4H-SiC under SiO₂. Interface 2 is the C face, (000-1), of 4H-SiC under SiO₂. Added atoms follow the last. A change is an atom's binding energy with the defect, less its own in the clean stack. Places in Å count from the defect's centre, with z across the layers. In the model of the images the defect is three Gaussian charges of either sign, at that centre and 4 Å above and below it, which add up to its own and are fitted to the far atoms' levels. A size check is what a cell of twice the area, relaxed again, would add to a line's initial-state part, going by the potential at that atom in our DFT code's HSE06. The values don't include it.", "mean_lines_of_the_clean_stack": [{"line": "C 1s", "layer": "4H-SiC", "inner_atoms": 60, "of_which_a_hole_counts_in_the_mean": 1, "shift_eV": "the zero", "C 1s binding energy from the valence edge of 4H-SiC, eV": {"HSE06": 281.51, "r²SCAN": 281.81, "PBEsol": 282.26}, "standard_deviation_of_their_initial_state_shifts_in_PBEsol_eV": 0.1, "slope_of_the_layer's_initial_state_shifts_along_z_in_PBEsol_eV_per_nm": -0.16, "part of the line that is screening by the other layers, in the continuum model, eV": 0.04}], "the_same_atoms_in_the_clean_stack": [{"atom": "C68", "place": "5.7 Å into the 4H-SiC from interface 2", "bonds_angstrom": {"Si80": 1.88, "Si83": 1.882, "Si86": 1.889, "Si53": 1.902}, "iao_charge": -1.06, "C 1s shift, eV": {"HSE06": 0.01, "r²SCAN": 0.01, "PBEsol": 0.01}, "parts_of_PBEsol's_shift_eV": {"initial_state": 0.01, "final_state": 0.0}}, {"atom": "C41", "place": "3.2 Å into the 4H-SiC from interface 2", "bonds_angstrom": {"Si26": 1.882, "Si53": 1.883, "Si54": 1.886, "Si57": 1.889}, "iao_charge": -1.06, "C 1s shift, eV": {"HSE06": 0.11, "r²SCAN": 0.11, "PBEsol": 0.1}, "parts_of_PBEsol's_shift_eV": {"initial_state": 0.07, "final_state": 0.03}}], "with_the_defect": [{"charge": "+2", "net_spin_moment_mu_B": 0, "Fermi levels at which our DFT code's HSE06 has it lowest of the charges that stayed at the defect, in eV over the valence edge of 4H-SiC where that layer comes nearest, in a gap of 3.13 eV": [0.0, 1.23], "place": "3.8 Å into the 4H-SiC from interface 2", "new_bonds_angstrom": {"C35–C68": 1.53, "C38–C68": 1.52, "C41–C68": 1.52}, "broken_bonds_angstrom": {"C68–Si80": 3.6, "C68–Si83": 3.58, "C68–Si86": 3.62}, "atoms_with_a_hole": [{"atom": "C68", "which": "0.5 Å from the defect's centre", "place": "3.3 Å into the 4H-SiC from interface 2", "bonds_angstrom": {"C38": 1.516, "C41": 1.523, "C35": 1.531}, "bond_angles_degrees": [119, 120, 120], "iao_charge": 0.17, "size_check_eV": 0.03}, {"atom": "C41", "which": "1.6 Å from the defect's centre", "place": "3.2 Å into the 4H-SiC from interface 2", "bonds_angstrom": {"C68": 1.523, "Si26": 1.97, "Si54": 1.973, "Si57": 1.984}, "iao_charge": -0.71, "C 1s shift, eV": {"HSE06": 2.05, "r²SCAN": 1.97, "PBEsol": 1.84}, "parts_of_PBEsol's_shift_eV": {"initial_state": 2.07, "final_state": -0.23}, "change_eV": {"HSE06": 1.94, "r²SCAN": 1.87, "PBEsol": 1.74}, "parts_of_PBEsol's_change_eV": {"initial_state": 1.99, "final_state": -0.25}, "size_check_eV": 0.01}], "near_atoms_angstrom": {"C68": [0.0, -0.01, -0.51], "C41": [0.37, 1.47, -0.6], "C38": [1.09, -1.06, -0.62], "C35": [-1.46, -0.43, -0.68], "Si51": [-2.87, 0.74, 0.01], "Si48": [-2.05, -2.2, -0.01], "Si54": [-0.85, 2.89, 0.02], "Si50": [0.81, -2.91, 0.01], "Si56": [2.94, -0.69, 0.02], "Si57": [2.13, 2.17, -0.01], "Si26": [0.42, 1.71, -2.55], "Si23": [1.26, -1.19, -2.59], "Si83": [1.29, -1.24, 2.6], "Si80": [-1.69, -0.51, 2.62], "Si86": [0.45, 1.76, 2.62], "Si20": [-1.67, -0.48, -2.73], "C66": [-2.89, 0.73, 1.91]}, "PBEsol's initial-state changes of the near atoms' lines, with no hole, eV": {"C68 1s": 4.38, "C41 1s": 1.99, "C38 1s": 1.94, "C35 1s": 1.82, "Si51 2p": 0.88, "Si48 2p": 0.95, "Si54 2p": 0.96, "Si50 2p": 0.94, "Si56 2p": 0.93, "Si57 2p": 0.99, "Si26 2p": 1.02, "Si23 2p": 1.01, "Si83 2p": 1.28, "Si80 2p": 1.3, "Si86 2p": 1.3, "Si20 2p": 0.99, "C66 1s": 1.05}}, {"charge": "+1", "net_spin_moment_mu_B": 1, "hirshfeld_spins_in_dft's_HSE06": {"C68": 0.48}, "Fermi levels at which our DFT code's HSE06 has it lowest of the charges that stayed at the defect, in eV over the valence edge of 4H-SiC where that layer comes nearest, in a gap of 3.13 eV": [1.24, 1.98], "place": "3.8 Å into the 4H-SiC from interface 2", "new_bonds_angstrom": {"C35–C68": 1.58, "C38–C68": 1.57, "C41–C68": 1.58}, "broken_bonds_angstrom": {"C68–Si80": 3.55, "C68–Si83": 3.55, "C68–Si86": 3.58}, "atoms_with_a_hole": [{"atom": "C68", "which": "0.5 Å from the defect's centre", "place": "3.4 Å into the 4H-SiC from interface 2", "bonds_angstrom": {"C38": 1.569, "C35": 1.575, "C41": 1.577}, "bond_angles_degrees": [118, 119, 119], "iao_charge": -0.05, "size_check_eV": 0.03}, {"atom": "C41", "which": "1.7 Å from the defect's centre", "place": "3.2 Å into the 4H-SiC from interface 2", "bonds_angstrom": {"C68": 1.577, "Si26": 1.911, "Si54": 1.937, "Si57": 1.946}, "iao_charge": -0.75, "C 1s shift, eV": {"HSE06": 1.24, "r²SCAN": 1.22, "PBEsol": 1.19}, "parts_of_PBEsol's_shift_eV": {"initial_state": 1.25, "final_state": -0.06}, "change_eV": {"HSE06": 1.14, "r²SCAN": 1.12, "PBEsol": 1.09}, "parts_of_PBEsol's_change_eV": {"initial_state": 1.18, "final_state": -0.09}, "size_check_eV": 0.0}], "near_atoms_angstrom": {"C68": [0.0, -0.01, -0.47], "C41": [0.38, 1.51, -0.62], "C38": [1.12, -1.09, -0.65], "C35": [-1.5, -0.45, -0.71], "Si51": [-2.87, 0.72, 0.01], "Si48": [-2.05, -2.18, -0.02], "Si54": [-0.83, 2.88, 0.02], "Si50": [0.82, -2.89, 0.0], "Si56": [2.92, -0.71, 0.01], "Si57": [2.11, 2.17, -0.01], "Si26": [0.42, 1.72, -2.52], "Si23": [1.27, -1.2, -2.56], "Si83": [1.28, -1.23, 2.6], "Si80": [-1.67, -0.5, 2.62], "Si86": [0.45, 1.74, 2.62], "Si20": [-1.68, -0.49, -2.69], "C66": [-2.89, 0.73, 1.92]}, "PBEsol's initial-state changes of the near atoms' lines, with no hole, eV": {"C68 1s": 2.79, "C41 1s": 1.18, "C38 1s": 1.14, "C35 1s": 1.07, "Si51 2p": 0.41, "Si48 2p": 0.46, "Si54 2p": 0.45, "Si50 2p": 0.44, "Si56 2p": 0.44, "Si57 2p": 0.49, "Si26 2p": 0.28, "Si23 2p": 0.27, "Si83 2p": 0.96, "Si80 2p": 0.98, "Si86 2p": 0.97, "Si20 2p": 0.25, "C66 1s": 0.7}}, {"charge": "−2", "net_spin_moment_mu_B": 2, "hirshfeld_spins_in_dft's_HSE06": {"C38": 0.55, "C41": 0.55, "C68": 0.12}, "Fermi levels at which our DFT code's HSE06 has it lowest of the charges that stayed at the defect, in eV over the valence edge of 4H-SiC where that layer comes nearest, in a gap of 3.13 eV": [2.44, 2.93], "place": "3.8 Å into the 4H-SiC from interface 2", "atoms_with_a_hole": [{"atom": "C68", "which": "2.0 Å from the defect's centre", "place": "5.9 Å into the 4H-SiC from interface 2", "bonds_angstrom": {"Si83": 1.79, "Si86": 1.791, "Si80": 1.804}, "bond_angles_degrees": [112, 113, 114], "iao_charge": -1.14, "C 1s shift, eV": {"HSE06": -2.65, "r²SCAN": -2.6, "PBEsol": -2.44}, "parts_of_PBEsol's_shift_eV": {"initial_state": -1.84, "final_state": -0.6}, "change_eV": {"HSE06": -2.66, "r²SCAN": -2.61, "PBEsol": -2.45}, "parts_of_PBEsol's_change_eV": {"initial_state": -1.85, "final_state": -0.6}, "size_check_eV": -0.02}, {"atom": "C41", "which": "2.1 Å from the defect's centre", "place": "3.2 Å into the 4H-SiC from interface 2", "bonds_angstrom": {"Si54": 1.831, "Si57": 1.834, "Si26": 1.836}, "bond_angles_degrees": [114, 115, 115], "iao_charge": -0.86, "size_check_eV": -0.01}], "near_atoms_angstrom": {"C68": [0.04, 0.02, 2.02], "C38": [1.4, -1.35, -0.68], "C41": [0.47, 1.9, -0.65], "C35": [-1.83, -0.54, -0.81], "Si51": [-2.9, 0.69, -0.01], "Si48": [-2.09, -2.16, -0.04], "Si80": [-1.62, -0.47, 2.51], "Si26": [0.41, 1.73, -2.48], "Si83": [1.26, -1.19, 2.52], "Si50": [0.85, -2.95, 0.03], "Si23": [1.26, -1.21, -2.52], "Si56": [2.98, -0.74, 0.05], "Si86": [0.44, 1.69, 2.53], "Si54": [-0.85, 2.96, 0.06], "Si57": [2.14, 2.22, 0.03], "Si20": [-1.72, -0.5, -2.63], "C66": [-2.94, 0.73, 1.91]}, "PBEsol's initial-state changes of the near atoms' lines, with no hole, eV": {"C68 1s": -1.85, "C38 1s": -0.96, "C41 1s": -0.98, "C35 1s": -2.0, "Si51 2p": -1.1, "Si48 2p": -1.14, "Si80 2p": -1.1, "Si26 2p": -1.0, "Si83 2p": -1.11, "Si50 2p": -0.99, "Si23 2p": -1.02, "Si56 2p": -0.98, "Si86 2p": -1.14, "Si54 2p": -1.01, "Si57 2p": -1.03, "Si20 2p": -1.32, "C66 1s": -0.82}}, {"charge": "−3", "net_spin_moment_mu_B": 1, "hirshfeld_spins_in_dft's_HSE06": {"C38": 0.56}, "Fermi levels at which our DFT code's HSE06 has it lowest of the charges that stayed at the defect, in eV over the valence edge of 4H-SiC where that layer comes nearest, in a gap of 3.13 eV": [2.94, 3.13], "place": "3.8 Å into the 4H-SiC from interface 2", "atoms_with_a_hole": [{"atom": "C68", "which": "2.1 Å from the defect's centre", "place": "5.9 Å into the 4H-SiC from interface 2", "bonds_angstrom": {"Si83": 1.77, "Si80": 1.779, "Si86": 1.785}, "bond_angles_degrees": [113, 114, 114], "iao_charge": -1.19, "C 1s shift, eV": {"HSE06": -3.17, "r²SCAN": -3.12, "PBEsol": -2.96}, "parts_of_PBEsol's_shift_eV": {"initial_state": -2.7, "final_state": -0.26}, "change_eV": {"HSE06": -3.18, "r²SCAN": -3.13, "PBEsol": -2.96}, "parts_of_PBEsol's_change_eV": {"initial_state": -2.71, "final_state": -0.25}, "size_check_eV": -0.01}, {"atom": "C41", "which": "2.0 Å from the defect's centre", "place": "3.2 Å into the 4H-SiC from interface 2", "bonds_angstrom": {"Si57": 1.777, "Si26": 1.783, "Si54": 1.785}, "bond_angles_degrees": [113, 113, 113], "iao_charge": -1.18, "C 1s shift, eV": {"HSE06": -3.17, "r²SCAN": -3.11, "PBEsol": -2.93}, "parts_of_PBEsol's_shift_eV": {"initial_state": -2.63, "final_state": -0.3}, "change_eV": {"HSE06": -3.27, "r²SCAN": -3.22, "PBEsol": -3.03}, "parts_of_PBEsol's_change_eV": {"initial_state": -2.7, "final_state": -0.33}, "size_check_eV": -0.04}], "near_atoms_angstrom": {"C41": [0.47, 1.85, -0.64], "C68": [0.03, -0.01, 2.06], "C38": [1.41, -1.35, -0.68], "C35": [-1.85, -0.55, -0.81], "Si51": [-2.89, 0.69, -0.01], "Si48": [-2.1, -2.16, -0.04], "Si26": [0.42, 1.76, -2.42], "Si54": [-0.8, 2.92, 0.02], "Si80": [-1.62, -0.49, 2.52], "Si86": [0.43, 1.67, 2.5], "Si57": [2.09, 2.22, 0.0], "Si23": [1.27, -1.19, -2.51], "Si83": [1.25, -1.2, 2.52], "Si50": [0.84, -2.94, 0.03], "Si56": [2.98, -0.72, 0.05], "Si20": [-1.71, -0.49, -2.61], "C36": [-2.54, 2.46, -0.58]}, "PBEsol's initial-state changes of the near atoms' lines, with no hole, eV": {"C41 1s": -2.7, "C68 1s": -2.71, "C38 1s": -1.47, "C35 1s": -2.63, "Si51 2p": -1.52, "Si48 2p": -1.59, "Si26 2p": -1.67, "Si54 2p": -1.6, "Si80 2p": -1.59, "Si86 2p": -1.58, "Si57 2p": -1.68, "Si23 2p": -1.45, "Si83 2p": -1.57, "Si50 2p": -1.38, "Si56 2p": -1.37, "Si20 2p": -1.76, "C36 1s": -1.28}}], "agreement_of_the_functionals_on_the_changes": {"margin": 0.1, "all methods": {"on_each_atom's_sign": {"agree": 5, "disagree": 0}, "on_each_pair's_order": {"agree": 9, "disagree": 0, "too_close_to_tell": 1}}, "r²SCAN against HSE06": {"on_each_atom's_sign": {"agree": 5, "disagree": 0}, "on_each_pair's_order": {"agree": 9, "disagree": 0, "too_close_to_tell": 1}, "mean_difference": 0.012, "mean_absolute_difference_as_percent_of_the_mean_size": 2.0, "mean_absolute_difference_in_changes_between_atoms_as_percent_of_their_mean_size": 2.1}, "PBEsol against HSE06": {"on_each_atom's_sign": {"agree": 5, "disagree": 0}, "on_each_pair's_order": {"agree": 9, "disagree": 0, "too_close_to_tell": 1}, "mean_difference": 0.084, "mean_absolute_difference_as_percent_of_the_mean_size": 7.5, "mean_absolute_difference_in_changes_between_atoms_as_percent_of_their_mean_size": 7.8}}, "median minutes for one hole on 32 CPUs, with each functional starting from the last one's orbitals": {"PBEsol": 5.5, "r²SCAN": 6.4, "HSE06": 30.4}, "run_times": ["single points of the ground state in VASP, in PBEsol, then r²SCAN, then HSE06, 5 runs (281 to 282 atoms): 1,246 to 3,882 s each on 32 vCPUs (AMD EPYC, Intel Xeon).", "single points with a core hole in VASP, in PBEsol, then r²SCAN, then HSE06, 9 runs (281 to 282 atoms): 1,084 to 3,937 s each on 32 vCPUs (AMD EPYC, Intel Xeon).", "single points with a core hole in VASP, in PBEsol, then r²SCAN, 3 runs (281 atoms): 729 to 2,069 s each on 32 vCPUs (AMD EPYC)."]}